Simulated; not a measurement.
{"formula": "NaBrO4·H2O", "space_group": "C2/c", "property": "refractive index and optical absorption", "method": {"name": "r²SCAN by independent particles, moved to HSE06's gap, without excitons, local fields, phonons or spin–orbit coupling", "program": "dft", "known_error": "In our tests on 54 crystals with direct gaps over 1.2 eV, it missed the refractive index measured below the gap by 3% on average, while Abbe numbers were about a quarter too high, and absorption near the edge was often only half the measured."}, "notes": ["The remaining notes are on the crystal's structure and ground state.", "The gap in r²SCAN is typically 20 to 30% too narrow, by our tests."], "values": {"refractive_index_at_long_wavelengths": 1.58, "electronic_permittivity": 2.48, "refractive_index_at_589_nm": 1.59, "refractive_index_at_589_nm_by_polarisation": {"at 46° from a": 1.58, "along b": 1.6, "at 24° from c": 1.6}, "birefringence_at_long_wavelengths": 0.023, "birefringence_at_589_nm": 0.023, "abbe_number": 51, "onset_of_direct_absorption_at_1_per_μm_eV": 6.14, "onset_above_band_gap_eV": 0.47, "onset_of_direct_absorption_at_10_per_μm_eV": 6.93, "direct_absorption_at_589_nm_per_μm": 0, "efficiency_of_an_ideal_solar_cell_0.5_μm_thick_by_direct_absorption_percent": 0.0}, "structure": {"cell": {"a": 15.772, "b": 5.717, "c": 11.109, "beta": 111.29}, "sites": [["Na", "4c", 0.25, 0.25, 0], ["Na", "4e", 0, 0.573, 0.25], ["H", "8f", 0.1033, 0.5069, 0.5227], ["H", "8f", 0.1379, 0.339, 0.4414], ["Br", "8f", 0.1299, 0.0597, 0.2063], ["O", "8f", 0.0646, 0.1613, 0.6438], ["O", "8f", 0.0742, 0.3015, 0.1564], ["O", "8f", 0.1226, 0.5012, 0.4493], ["O", "8f", 0.1613, 0.0491, 0.363], ["O", "8f", 0.2182, 0.0514, 0.1651]], "relaxed_in": "r²SCAN", "starting_structure": "a measured one from the Crystallography Open Database"}, "ground_state": {"method": "r²SCAN", "program": "dft", "energy_above_hull_meV_per_atom": 186, "magnetic_order": "none"}, "notes_on_the_results": {"notes": ["Every transition is moved up by 1.42 eV, which makes the least direct gap 5.68 eV, as in HSE06. That is also its band gap, to within 0.02 eV.", "The transition across r²SCAN's least direct gap, at Γ, is forbidden or nearly so: its Kane energy 2|p|²/m is under 0.01 eV. The first transition at that point whose mean Kane energy is 1 eV or more lies 1.17 eV higher.", "Direct absorption that is under 1 per μm, but can still matter in a thick piece, begins at the least direct gap of 5.68 eV.", "Some polarisation reaches 1 per μm at 6.10 eV, and at 6.33 eV all of them do, a spread of 0.23 eV. The first polarisation lies at 33° from a and the last at 16° from c, 86° apart.", "Up to 13 eV, the mean ε₂, smoothed, has peaks of 2.4 at 8.0 eV, 4.3 at 9.5 eV, 4.1 at 10.9 eV and 2.6 at 12.4 eV.", "The onsets share the error of HSE06's gap. In our tests on crystals other than halides to which it gave 4 to 6 eV, HSE06 missed 14 measured band gaps by 0.4 eV on average, nearly always too narrow, and 28 edges of absorption by as much, either way."]}, "run_times": {"this_property": ["HSE06 single point with band energies (36 atoms, 15 k-points, bands at 5 k-points): 35 s on 16 vCPUs (AMD EPYC).", "r²SCAN single point with independent-particle optics, 2 runs (36 atoms, 36 k-points): 16 s (1 k-point for the optics, 60 empty bands) and 3.5 min (103 empty bands) on 16 vCPUs (AMD EPYC).", "Together these used 69 vCPU-minutes."]}}